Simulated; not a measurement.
{"formula": "Mg4Ag5", "space_group": "P6_3/mcm", "property": "plasma frequency and Fermi velocity", "method": {"name": "r²SCAN", "program": "The DFT code and BoltzTraP2 26.3.1", "known_error": "In our tests on 28 metals, its plasma frequencies missed the measured ones by 13% in the median and were mostly too high, most of all in the magnets Fe and FeSn, at 1.7 and 2.6 times the measured."}, "notes": ["BoltzTraP2 interpolated the bands from 2448 irreducible k-points. The sums over the Fermi surface are at 300 K, without spin–orbit coupling. The plasma frequency is Drude's, unscreened. All electrons are taken to have one mean free path λ, which isn't calculated. Correlations that make electrons heavier are left out."], "structure": {"cell": {"a": 8.135, "c": 5.702}, "sites": [["Mg", "2b", 0, 0, 0], ["Mg", "6g", 0.3573, 0, 0.25], ["Ag", "4d", "1/3", "2/3", 0], ["Ag", "6g", 0.6875, 0, 0.25]], "relaxed_in": "r²SCAN", "starting_structure": "a calculated one from the Alexandria database"}, "values": {"plasma_frequency_eV": 6.14, "rms_fermi_velocity_1e5_m_per_s": 9.44, "resistivity_times_mean_free_path_1e-16_ohm_m2": 13.4, "lowest_plasma_frequency_eV": 6.1, "highest_plasma_frequency_eV": 6.21, "resistivity_times_mean_free_path_along_best_axis_1e-16_ohm_m2": 12.5, "resistivity_times_mean_free_path_along_worst_axis_1e-16_ohm_m2": 14.0}, "ground_state": {"method": "r²SCAN", "program": "dft", "energy_above_hull_meV_per_atom": 60, "magnetic_order": "none"}, "notes_on_the_results": {"notes": ["The plasma frequency is 6.10 eV in the ab plane and 6.21 along c, with a root mean square of 6.14. On their own k-mesh, these sums have 0.29 states per eV and atom at the Fermi level.", "The resistivity times λ is 14.0 × 10⁻¹⁶ Ω m² in the ab plane and 12.5 along c, with a harmonic mean of 13.4."]}, "run_times": {"this_property": ["r²SCAN single point with band energies, 15 runs (18 atoms, 175 k-points): from 12 s (bands at 35 k-points) to 68 s (bands at 612 k-points) on 16 vCPUs, summing to 8.9 min.", "BoltzTraP2, band interpolation and Boltzmann transport, 6 runs (18 atoms, 8 bands): from 13 s (171 irreducible k-points) to 1.7 min (2,448 irreducible k-points) on 4 vCPUs (Intel Xeon), summing to 3.2 min.", "Together these used 2.6 vCPU-hours."]}}